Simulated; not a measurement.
{"fragment": "SiF2I2", "formula": "SiF2I2", "face": "CsCl-type RuSi(110)", "about": "Part of a network of reactions for the thermal atomic layer deposition of RuSi on itself. The slab was cut from the crystal at rev-vdW-DF2's lattice (a = 2.931 Å), and is 6.3 Å thick, with its lowest 50% of atoms held and Ru and Si outermost. In rev-vdW-DF2 it had the lowest surface energy of 8 endings of 5 low-index faces that aren't polar, each in its smallest cell, at chemical potentials midway between those of the film's equilibria with its two neighbouring solids. In rev-vdW-DF2's tests of this slab with Cl, CO and an adatom, a finer k-mesh than the energies' moved an energy of adsorption by up to 0.03 eV (1.5%), a wider cell (where the site was the same) by 0.02 eV (1.1%), and more held layers by 0.04 eV (2.2%), where the percentages are of those energies' mean size. The film is taken to be this form of the crystal, though it may grow in another, or be amorphous.", "method": "Plane-wave PAW DFT. rev-vdW-DF2 made the structures and vibrations, from starts that learned potentials proposed, and r²SCAN+rVV10, optB88-vdW and RPBE are single points on those structures. optB88-vdW is close kin to rev-vdW-DF2, so their agreement shows little, and RPBE has no dispersion, so it binds large fragments too weakly. A star marks what is adsorbed. Each fragment is alone in its cell on a clean face, where a film that grows is crowded and rough. Energies are electronic, with no zero-point energy unless they say so. The slab is Ru32Si32, with its lowest 32 atoms held, in a cell of 0.97 nm² by 25 Å, with a dipole correction. Its k-mesh is 2×2 shifted for structures and 3×3 for energies, which are extrapolated from a Gaussian smearing of 0.2 eV. Each energy had a search for lower electronic states. rev-vdW-DF2's also tested for a magnet, and the other methods have spin only where it found one. Free molecules and solids were relaxed in rev-vdW-DF2 too, in cells and meshes of their own, and each method has one cutoff for them and the slab. Atoms count as bonded within 1.22 times the sum of their covalent radii plus 0.1 Å, and hollows of different stacking aren't told apart. Wavenumbers are with the slab held still, so by the reduced mass the stretch of a bond to one of its atoms is too low, by up to about half where that atom is much the lighter.", "search": "The learned potential PET-MAD relaxed 64 starts, which were made by bringing the free molecule down onto the face, so a form that lies behind a barrier isn't among them. It then tried 32 changes to the lowest. Another learned potential relaxed 96 more starts. DFT relaxed 5 of the proposed structures.", "known_errors": ["Against 9 binding energies of H, O and small molecules on Ru, Rh and Ir, derived from measurements, the mean absolute error was 0.33 eV (29% of the mean size) in rev-vdW-DF2, 0.49 (43%) in r²SCAN+rVV10, 0.33 (29%) in optB88-vdW and 0.29 (25%) in RPBE. In rev-vdW-DF2, all of them were too strong. RPBE's error is mostly that of NH₃ and two alkanes, which it binds too weakly or not at all. In rev-vdW-DF2, 7 differences between them of over 0.2 eV (0.61 on average) were 25% off, and 100% had the right sign. So rev-vdW-DF2 missed our pass mark (0.2 eV and 25%, with differences under 50% off and 85% right in sign). Trends between faces are barely tested. No measured case had a halogen, a precursor or a large ligand, or was on Mo or a compound.", "A random 75 early fragments were searched again, about three times as hard and from another seed. In rev-vdW-DF2 that found a state over 0.1 eV lower (3% of a mean formation energy) in 6 of them, by at most 0.8 eV. The larger ones among them had had about 50 to 65 starts on PET-MAD, where later ones have 112."], "first_starts_that_became_something_else_on_PET-MAD": {"SiF2I* + I*": 11, "SiF2* + 2 I*": 1}, "adsorption_energy_eV": {"reaction": "SiF2I2(g) → SiF2I2*", "rev-vdW-DF2": -0.87, "r²SCAN+rVV10": -0.96, "optB88-vdW": -0.86, "RPBE": 0.28, "range": "1.24 eV, 167% of their mean size (0.10 eV without RPBE)", "signs": "differ, but only by RPBE's"}, "formation_energy_eV": {"reaction": "2 HF(g) + SiH4(g) + 2 HI(g) → SiF2I2* + 4 H2(g)", "rev-vdW-DF2": -4.63, "r²SCAN+rVV10": -4.95, "optB88-vdW": -4.76, "RPBE": -3.09, "range": "1.86 eV, 43% of their mean size (0.32 eV without RPBE)", "signs": "agree"}, "desorption": {"about": "Whole, by detailed balance with an ideal gas, assuming that every collision sticks with no barrier, on 15 sites a nm². It may react sooner. The adsorbate's atoms vibrate harmonically on a rigid slab, with imaginary modes and those under 50 cm⁻¹ raised to that, which understates the entropy of what is loosely bound.", "°C": [200, 300, 400], "rev-vdW-DF2_zero_point_change_on_adsorbing_eV": 0.01, "free_energy_of_adsorption_at_10_Pa_eV": {"rev-vdW-DF2": [0.44, 0.7, 0.96], "r²SCAN+rVV10": [0.35, 0.61, 0.87], "optB88-vdW": [0.45, 0.71, 0.97]}, "log10_rate_constant_per_s": {"rev-vdW-DF2": [8.3, 9.8, 10.7], "r²SCAN+rVV10": [7.4, 9.0, 10.1], "optB88-vdW": [8.4, 9.9, 10.8], "range": [1.0, 0.9, 0.7]}, "unbound_at_this_structure_or_too_weakly_bound_for_a_rate_in": ["RPBE"]}, "in_rev-vdW-DF2": {"bonded": "I to 1 Ru (×2)", "bonds_to_the_slab_Å": {"I4–Ru(s)": [2.83], "I5–Ru(s)": [2.83]}, "own_bonds_Å": {"F1–Si2": 1.59, "Si2–F3": 1.59, "Si2–I4": 2.48, "Si2–I5": 2.48}, "bader_charge_e": 0.1, "bader_charges_e": {"F1": -0.85, "Si2": 2.35, "F3": -0.84, "I4": -0.28, "I5": -0.28}, "work_function_eV": {"clean": 5.14, "with_it": 4.54}, "d_band_centre_of_the_bonded_atoms_when_clean_eV": -1.33, "largest_move_of_a_slab_atom_Å": 0.1, "wavenumbers_cm-1": "26 27 30 36 65 70 86 139 160 173 177 331 397 832 912", "poses_and_their_eV_above_it_on_the_structures_mesh": [["I to 1 Ru (×2)", 0.0], ["I to 1 Ru", 0.29]], "structure_Å": "F1 0.00 0.00 3.58; Si2 -1.29 0.91 3.77; F3 -1.53 1.08 5.34; I4 -0.88 3.13 2.72; I5 -3.24 -0.21 2.72; Ru(s) -1.11 2.60 -0.05; Ru(s) -2.83 0.18 -0.05"}, "run_times": ["a search for a fragment's poses with the learned potential PET-MAD (69 atoms): 255 s on 16 vCPUs (AMD EPYC).", "relaxations with a learned potential, and not DFT (69 atoms): 15 s on one shared H100.", "rev-vdW-DF2 relaxation of a slab, 7 runs (64 to 69 atoms): 22 to 62 s each on 16 vCPUs (AMD EPYC).", "rev-vdW-DF2 single point on a slab, with a search for lower electronic states, 3 runs (64 to 69 atoms): 13 to 164 s each on 16 vCPUs (AMD EPYC).", "r²SCAN+rVV10 single point on a slab, with a search for lower electronic states, 2 runs (64 to 69 atoms): 79 to 91 s each on 16 vCPUs (AMD EPYC).", "optB88-vdW single point on a slab, with a search for lower electronic states, 2 runs (64 to 69 atoms): 22 to 31 s each on 16 vCPUs (AMD EPYC).", "RPBE single point on a slab, with a search for lower electronic states, 2 runs (64 to 69 atoms): 19 to 22 s each on 16 vCPUs (AMD EPYC).", "rev-vdW-DF2 force constants of an adsorbate by finite differences in the DFT code (69 atoms): 227 s on 16 vCPUs (AMD EPYC)."]}